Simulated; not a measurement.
{"formula": "SrZn(SeO4)2", "space_group": "R-3", "property": "large polarons", "method": {"name": "r²SCAN, by Fröhlich's model and Feynman's solution of it, from the band masses, the Born charges and the vibrations at Γ", "program": "dft", "known_error": "In our tests on six simple semiconductors and halides, the electrons' coupling lay within 20% of the value that follows from measurements in five (listed by Devreese, arXiv:cond-mat/0004497) and was half of it in CuCl (whose measured phonon we took from memory), and holes, edges of d or f bands and compounds of Pb, Bi or Po weren't tested."}, "notes": ["Spin–orbit coupling is left out. Where an edge is made of the levels of Se, other than s levels, it can change that carrier's mass severalfold, and the other values change with the mass.", "Masses are in electron masses, at the polar phonons' energy from each band edge, and α is the Fröhlich coupling. The model leaves out short-range forces, which can trap a carrier whatever its α.", "Here k is in the reciprocal vectors of the cell that is given.", "The remaining notes are on the crystal's structure and ground state.", "The gap in r²SCAN is typically 20 to 30% too narrow, by our tests."], "caution": "Some of these results are doubtful; see the notes after them.", "structure": {"cell": {"a": 4.951, "c": 21.732}, "sites": [["Sr", "3a", 0, 0, 0], ["Zn", "3b", 0, 0, 0.5], ["Se", "6c", 0, 0, 0.2451], ["O", "6c", 0, 0, 0.321], ["O", "18f", 0.0002, 0.3202, 0.2242]], "relaxed_in": "r²SCAN", "starting_structure": "a calculated one from the Alexandria database"}, "values": {"electron_frohlich_coupling": 3.15, "electron_polaron_binding_meV": 126, "electron_polaron_mass_m_e": 0.92, "hole_frohlich_coupling": null, "hole_polaron_binding_meV": null, "hole_polaron_mass_m_e": null, "mean_longitudinal_polar_phonon_meV": 38}, "ground_state": {"method": "r²SCAN", "program": "dft", "energy_above_hull_meV_per_atom": 51, "magnetic_order": "none"}, "notes_on_the_results": {"notes": ["ε∞ is 3.18 and ε₀ is 11.7, and 1/ε∞ − 1/ε₀, as a mean over directions, is 0.229. The longitudinal polar modes that screen most lie between 16 and 113 meV. One mean stands for them only roughly.", "Electrons, at Γ: the conductivity mass is 0.47, and α uses ⟨√m⟩² = 0.47. Summed over the polar modes, α is 3.15, and with a mean phonon of 38 meV the length √(ħ/2mω) is 14.6 Å. The polaron is bound by 126 meV, and its mass is 0.92.", "Holes, at the zone-boundary point k = (0.5, 0, 0.5): the conductivity mass is 3.8, and α uses ⟨√m⟩² = 7.4. Summed over the polar modes, α is 12.48, and with a mean phonon of 38 meV the length √(ħ/2mω) is 3.7 Å. The polaron is bound by 743 meV, and its mass is 6700. With the band's anisotropy, the coupling is taken to add to the polaron's mass as α = 17.91 would in a round band. By direction and band, the masses run from about 1.8 to 73 or more, so one mass stands for them only roughly. The polaron's binding and mass are unsure, since so strongly coupled a carrier may well trap itself and hop, which a large polaron's model doesn't describe. None of these numbers for the holes counts as a value, since in r²SCAN another valley at a point near k = (0.6, −0.39, 0.88), or a flat stretch of the band, lies within 0.05 eV of their edge, and the model leaves that out."]}, "run_times": {"this_property": ["r²SCAN DFPT Γ-point phonons, permittivity and Born charges with their ground state (12 atoms, 81 k-points, further k-points of its own for the field's response): 28 s on 16 vCPUs (Intel Xeon).", "r²SCAN single point with band energies, 3 runs (12 atoms, 81 k-points): from 11 s (bands at 22 k-points) to 17 s (bands at 77 k-points) on 4 vCPUs (Intel Xeon), summing to 39 s.", "r²SCAN single point with band energies (12 atoms, 81 k-points, bands at 189 k-points): 12 s on 16 vCPUs (Intel Xeon).", "Together these used 13 vCPU-minutes."]}}